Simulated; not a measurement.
{"formula": "MnPd5Pt2", "space_group": "Pbam", "property": "electric field gradients and quadrupole couplings", "method": {"name": "r²SCAN", "program": "dft", "known_error": "In our tests on 74 crystals, none a known magnet or with a U, 83 quadrupole couplings lay typically 10% from the measured ones, but small ones can be far off, and in four salts with nearly degenerate d orbitals Fe's Mössbauer splittings were mostly 1.6 to 3 times too large."}, "notes": ["Spin–orbit coupling is left out, which can move the gradients at and beside Pt. In our tests it moved some heavy elements' by next to nothing, and Bi's in Bi₂Se₃ by over half.", "The gradients are those of the magnetic state, whose order, uneven filling of the orbitals or slight distortion can give a site a gradient or an asymmetry that the structure's symmetry forbids.", "The remaining notes are on the crystal's structure and ground state.", "r²SCAN can give a metal moments that are too large, or that the real one lacks, and can choose the wrong order."], "caution": "Some of these results are doubtful; see the notes after them.", "structure": {"cell": {"a": 5.506, "b": 11.045, "c": 3.929}, "sites": [["Mn", "2a", 0, 0, 0], ["Pd", "2c", 0, 0.5, 0], ["Pd", "4g", 0.0082, 0.2465, 0], ["Pd", "4h", 0.244, 0.8762, 0.5], ["Pt", "4h", 0.2538, 0.124, 0.5]], "relaxed_in": "r²SCAN", "starting_structure": "a calculated one from the Alexandria database"}, "values": {"sites": null}, "ground_state": {"method": "r²SCAN", "program": "dft", "energy_above_hull_meV_per_atom": 11, "magnetic_order": "antiferromagnetic"}, "notes_on_the_results": {"notes": ["The gradients are for atoms at rest. Vzz is the tensor's principal value of largest size, in 10²¹ V/m², and η its asymmetry. A site's number counts its element's sites in the structure's order. None is given as a value, since a gradient at Pt didn't settle.", "The gradient at Pt didn't settle, since its Vzz of about +1.11 changes by 0.29 on a coarser mesh of k-points.", "Vzz at other sites: Mn +0.72, Pd1 +3.07, Pd2 −2.13 to −1.75, Pd3 −2.51 to −2.17 (with η = 0.90, so of unsure sign).", "At another element's site that isn't called unsure, a coarser mesh of k-points may change the gradient by up to a quarter, or by 0.04 × 10²¹ V/m² where it is small."]}, "run_times": {"this_property": ["r²SCAN single point with electric field gradients, 2 runs (32 atoms, spin-polarised, 800 eV cutoff): 5.8 min (108 k-points) and 22 min (224 k-points) on 16 vCPUs (AMD EPYC)."]}}